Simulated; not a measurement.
{"compound": "Ti(C8H14NO2)2(OtBu)2", "formula": "C24H46N2O6Ti", "g_per_mol": 506.5, "ligands_with_charges_guessed_from_their_bond_lengths": {"C8H14NO2": "CC1(C)COC(C(C)(C)[O-])=N1, bound by 1 N and 1 O in the start", "OtBu": "CC(C)(C)[O-], bound by 1 O in the start"}, "crystal": "This packing is hypothetical. The start is the measured structure of Zr(C8H14NO2)2(OtBu)2 (at 100 K, Loo et al., 2005, doi:10.1039/b417389a; COD 7203708), with its Zr replaced by Ti. A real crystal of the compound, if there is one, may pack or join in another way, which would probably make it less volatile. Some of its sites were disordered, and only one of each was kept. As it's used here, it's in P2_1/c and is made of molecules, with 4 C24H46N2O6Ti in a primitive cell.", "method": "Plane-wave PAW DFT in VASP 6.6.1, at 520 eV, without spin–orbit coupling. rev-vdW-DF2 relaxed the crystal, with its cell and in its starting symmetry unless a mode at Γ proved clearly unstable, and the free molecule. r²SCAN-D4, r²SCAN+rVV10 and, in all but the dearest crystals, PBE0-D4 are single points on those structures. The compound is taken to stay this crystal and to evaporate whole: melting, other crystal forms, the loss of a ligand and decomposition weren't calculated, so a value doesn't show that it can be sublimed. Each molecule is in a cube that keeps it over 9 Å from its images, with a dipole correction. The crystal's k-mesh is 2×1×1 for its energies, in a primitive cell of 10.0×15.5×18.6 Å, and repeats over at least 10.5 Å for its relaxation. PBE0's exact exchange is cut off at 7 Å in both phases. No larger or smaller molecule was tried in the vapour. Its vibrations weren't calculated, so it has no vapour pressure, and the crystal's stability is untested.", "known_errors": ["In a check against measurements, rev-vdW-DF2 met our marks for enthalpies and temperatures, but missed our mark for changes between like compounds. They're mostly halides, carbonyls, cyclopentadienyls and β-diketonates, with no amide or alkoxide. Some vibrations, single points and gases' shapes were redone after its first scores.", "On 69 measured crystals the enthalpy's mean error was 13% in rev-vdW-DF2, 13% in r²SCAN-D4, 19% in r²SCAN+rVV10 and 11% in PBE0-D4, with biases of +8%, +3%, +17% and +3%. Part of that is the measurements', as two of one compound differ by 13% on average, in the 39 that have several. In rev-vdW-DF2 the change between 92 like pairs was off by 14 kJ/mol (81% of its mean size), with the right sign in 40 of the 53 changes of 10 kJ/mol or more.", "On 29, the kelvins at which a measured pressure is reached were off by 8%, 12%, 8% and 12%, in that order of methods, and the pressures by a mean 1.0, 1.6, 1.0 and 1.7 powers of ten. For the 16 metal-organics, hypothetical packings included, log10 of the calculated pressure over the measured one averaged +1.2, +1.9, +0.1 and +2.4, and 9 M(acac)3's entropies of sublimation were 12 to 20% too high, which r²SCAN+rVV10's high enthalpies offset.", "Hypothetical packings were off by 24% in 25 enthalpies and 15% in 6 temperatures, in rev-vdW-DF2. The worst temperature, ZrBr4's, was off by -44%.", "A second DFT program, our DFT code, repeated 44 early crystals' static energies on the same structures. It differed by a mean 1.5% in r²SCAN+rVV10, but was always lower in rev-vdW-DF2: by 4 to 7% for compounds with carbon, and by up to 18% for halides.", "In small crystals, 680 eV (six tested) or finer grids (five) moved the static energies by 0.6% at most. Another 3 Å on the least vacuum and the mesh's least repeat (eleven) moved them by up to 0.3%, or 2% in SbI3. A larger cell for the vibrations moved six crystals' entropies by up to 1.6%, and their lowest optical modes by up to 7%, but in 39 whose first cell had forces of over 0.04 eV/Å it moved the entropy by up to 6%, and in 17 of those a low mode by 10 to 58%. ", "For a random 30 early molecules of over 35 atoms, a longer search of the gas's shapes, from another seed, gained at most 0.6 kJ/mol (0.3% of the static energy). "], "spin": {"net_unpaired_electrons": "0", "about": "No other spin of the crystal's own molecule was calculated."}, "sublimation": [{"change": "Ti(C8H14NO2)2(OtBu)2, crystal → Ti(C8H14NO2)2(OtBu)2, gas", "static_energy_kJ_per_mol": {"rev-vdW-DF2": 135.3, "r²SCAN-D4": 117.8, "r²SCAN+rVV10": 140.7, "PBE0-D4": 111.4, "range": "29.3 kJ/mol, 23% of their mean size"}, "enthalpy_at_298_K_kJ_per_mol_guessed_as_2RT_less": {"rev-vdW-DF2": 130.4, "r²SCAN-D4": 112.8, "r²SCAN+rVV10": 135.7, "PBE0-D4": 106.5, "range": "29.2 kJ/mol, 24% of their mean size"}}], "parts_of_the_first_static_energy_kJ_per_mol": {"parting_the_rigid_molecules_in_rev-vdW-DF2": 140.0, "their_relaxing_in_the_gas_in_rev-vdW-DF2": -4.7, "the_D4_term_of_r²SCAN-D4": 85.9, "the_D4_term_of_PBE0-D4": 130.9}, "in_rev-vdW-DF2": {"mean_bonds_Å": {"relaxed_crystal": {"Ti–O": 1.896, "Ti–N": 2.293}, "gas": {"Ti–O": 1.89, "Ti–N": 2.335}}, "crystal": {"density_g_per_cm3": 1.199, "short_contacts_between_molecules_Å": {"C···H": 2.72, "H···H": 2.3, "O···H": 2.68}, "space_group": "P2_1/c", "hall_symbol": "-P 2ybc", "cell_Å_and_degrees": [10.037, 18.633, 16.145, 90.0, 111.682, 90.0], "fractional_sites": "Ti 0.2352 0.8715 0.2659; O 0.8798 0.7563 0.0852; O 0.6205 0.7765 0.2528; O 0.1218 0.9078 0.1471; O 0.3594 0.8048 0.3552; O 0.1062 0.8804 0.3221; O 0.3413 0.9534 0.2989; N 0.0935 0.7793 0.1944; N 0.4017 0.8287 0.2087; C 0.9906 0.8017 0.1250; C 0.5057 0.7989 0.2716; C 0.8644 0.9194 0.0970; C 0.9832 0.8746 0.9937; C 0.5412 0.7108 0.3945; C 0.6064 0.8404 0.4293; C 0.9992 0.9839 0.3595; C 0.2192 0.9264 0.4717; C 0.9819 0.8621 0.4212; C 0.3993 0.0665 0.3741; C 0.5355 0.0199 0.2829; C 0.2786 0.0597 0.2076; C 0.1745 0.6554 0.1978; C 0.0678 0.6972 0.3081; C 0.3966 0.8925 0.0710; C 0.3467 0.7595 0.0721; C 0.9100 0.6924 0.1426; C 0.5952 0.8063 0.1639; C 0.9923 0.8769 0.0908; C 0.5004 0.7884 0.3630; C 0.0780 0.9130 0.3934; C 0.3877 0.0241 0.2904; C 0.0634 0.7043 0.2129; C 0.4329 0.8233 0.1254; H 0.8722 0.9209 0.1668; H 0.7611 0.8955 0.0547; H 0.8698 0.9747 0.0744; H 0.8838 0.8484 0.9500; H 0.9849 0.9299 0.9701; H 0.0749 0.8452 0.9887; H 0.5366 0.7047 0.4612; H 0.6510 0.6984 0.3992; H 0.4668 0.6719 0.3494; H 0.5752 0.8961 0.4089; H 0.7171 0.8306 0.4343; H 0.5998 0.8317 0.4951; H 0.8941 0.9738 0.3063; H 0.0629 0.0177 0.3319; H 0.9812 0.0134 0.4137; H 0.2783 0.8756 0.4920; H 0.1996 0.9493 0.5292; H 0.2869 0.9636 0.4518; H 0.8847 0.8487 0.3631; H 0.9487 0.8874 0.4723; H 0.0391 0.8118 0.4486; H 0.4373 0.1215 0.3705; H 0.4754 0.0407 0.4344; H 0.2940 0.0696 0.3805; H 0.6145 0.9952 0.3429; H 0.5737 0.0741 0.2754; H 0.5296 0.9876 0.2246; H 0.2719 0.0307 0.1468; H 0.3086 0.1160 0.2028; H 0.1712 0.0583 0.2113; H 0.1635 0.6000 0.2180; H 0.1629 0.6552 0.1272; H 0.2824 0.6751 0.2379; H 0.1745 0.7127 0.3556; H 0.0451 0.6412 0.3208; H 0.9874 0.7324 0.3187; H 0.2871 0.9094 0.0620; H 0.4035 0.8842 0.0051; H 0.4706 0.9362 0.1048; H 0.3797 0.7097 0.1112; H 0.3621 0.7525 0.0084; H 0.2318 0.7674 0.0581; H 0.9006 0.6452 0.0999; H 0.8280 0.6898 0.1728; H 0.6292 0.7661 0.1259; H 0.6621 0.8549 0.1735"}, "gas": {"Ti(C8H14NO2)2(OtBu)2": {"search": "The learned potential OrbMol-v2 relaxed 32 shaken starts, with any groups turned, and no other isomer tried. DFT relaxed the shape that it has in the crystal's start, and the potential's lowest. They ended within 0.3 kJ/mol.", "ligand_atoms_at_bonding_distance": "Ti has 2 N and 4 O", "dipole_D": 4.1, "structure_Å": "Ti -0.484 0.219 -0.060; O 2.992 0.875 -2.543; O 0.751 -2.569 3.004; O 0.628 1.816 0.023; O -0.941 -1.675 -0.061; O -1.427 0.529 -1.600; O -1.627 0.853 1.224; N 1.389 -0.221 -1.383; N 0.773 -0.757 1.649; C 1.992 0.885 -1.625; C 0.289 -1.917 1.906; C 0.944 3.092 -2.002; C 2.798 2.846 -0.297; C -0.382 -3.939 0.594; C -2.095 -2.572 1.861; C -3.742 -0.161 -1.390; C -2.323 -0.899 -3.316; C -2.983 1.518 -3.120; C -2.554 3.010 0.615; C -3.664 1.489 2.302; C -1.488 2.623 2.847; C 2.906 -2.148 -1.243; C 1.026 -2.142 -2.918; C 1.656 0.928 3.248; C 3.201 -0.615 1.995; C 2.938 -0.460 -3.145; C 1.586 -1.587 3.701; C 1.582 2.167 -0.946; C -0.787 -2.527 1.044; C -2.613 0.249 -2.344; C -2.329 1.987 1.736; C 2.051 -1.290 -2.181; C 1.828 -0.466 2.658; H 0.053 2.605 -2.425; H 1.653 3.333 -2.810; H 0.635 4.024 -1.505; H 3.554 3.120 -1.047; H 2.452 3.756 0.216; H 3.261 2.183 0.449; H -0.253 -4.614 1.454; H 0.556 -3.911 0.021; H -1.175 -4.334 -0.058; H -2.389 -1.548 2.137; H -1.983 -3.184 2.769; H -2.883 -3.007 1.228; H -3.983 0.658 -0.699; H -3.429 -1.034 -0.798; H -4.651 -0.415 -1.959; H -1.526 -0.610 -4.019; H -3.224 -1.149 -3.899; H -2.001 -1.790 -2.757; H -3.159 2.356 -2.429; H -3.894 1.359 -3.719; H -2.163 1.798 -3.800; H -3.061 3.905 1.009; H -3.176 2.581 -0.182; H -1.587 3.304 0.181; H -4.258 1.000 1.516; H -4.249 2.326 2.716; H -3.484 0.757 3.105; H -1.335 1.904 3.667; H -1.996 3.511 3.257; H -0.509 2.926 2.448; H 3.700 -1.545 -0.776; H 2.281 -2.574 -0.445; H 3.375 -2.972 -1.803; H 0.329 -2.593 -2.198; H 1.530 -2.941 -3.486; H 0.442 -1.527 -3.616; H 1.690 1.679 2.446; H 2.457 1.137 3.976; H 0.686 1.017 3.755; H 3.999 -0.364 2.711; H 3.279 0.059 1.130; H 3.356 -1.647 1.645; H 3.968 -0.830 -3.236; H 2.487 -0.351 -4.144; H 2.501 -2.097 4.032; H 1.014 -1.233 4.575"}}}, "run_times": ["r²SCAN single point on a molecule, to choose its spin, in VASP (79 atoms): 70 s on 32 vCPUs (AMD EPYC).", "rev-vdW-DF2 relaxation of a crystal and its cell in VASP (316 atoms): 3,490 s on 32 vCPUs (Intel Xeon).", "single points on a crystal, up to r²SCAN+rVV10, in VASP (316 atoms): 1,963 s on 32 vCPUs (AMD EPYC).", "single points on a crystal, up to PBE0, in VASP (316 atoms): 4,763 s on 32 vCPUs (Intel Xeon).", "rev-vdW-DF2 single point on a molecule in its crystal's shape, in VASP (79 atoms): 179 s on 32 vCPUs (AMD EPYC).", "a search of a molecule's shapes, with the learned potential OrbMol-v2 (79 atoms): 281 s on 8 vCPUs (Intel Xeon).", "rev-vdW-DF2 relaxation of a molecule in VASP, 2 runs (79 atoms): 748 to 1,870 s each on 32 vCPUs (Intel Xeon).", "single points on a molecule, up to r²SCAN+rVV10, in VASP (79 atoms): 400 s on 32 vCPUs (AMD EPYC).", "single points on a molecule, up to PBE0, in VASP (79 atoms): 715 s on 32 vCPUs (Intel Xeon)."]}